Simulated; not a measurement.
{"formula": "Ca2NiIr3Ge4", "space_group": "P-4m2", "property": "electric field gradients and quadrupole couplings", "method": {"name": "r²SCAN", "program": "our DFT code", "known_error": "These runs use our DFT code's usual PAW data, as the ground state did."}, "notes": ["The gradients are for atoms at rest. Vzz is the tensor's principal value of largest size. A coupling is the size of eQVzz/h, for the isotope's tabulated quadrupole moment Q (Stone, IAEA, INDC(NDS)-0833, 2021). A site's number counts its element's sites in the structure's order.", "Spin–orbit coupling is left out, which can move the gradients at and beside Ir. In our tests it moved some heavy elements' by next to nothing, and Bi's in Bi₂Se₃ by over half.", "The gradients are those of the magnetic state, whose order, uneven filling of the orbitals or slight distortion can give a site a gradient or an asymmetry that the structure's symmetry forbids. Where it makes a site's atoms differ, the largest is given. An NQR line leaves out the hyperfine field of that order, which would split it."], "caution": "Some of these results are doubtful; see the notes after them.", "structure": {"cell": {"a": 4.165, "c": 10.195}, "sites": [["Ca", "2g", 0, 0.5, 0.2481], ["Ni", "1a", 0, 0, 0], ["Ir", "1b", 0.5, 0.5, 0], ["Ir", "2g", 0, 0.5, 0.6316], ["Ge", "1c", 0.5, 0.5, 0.5], ["Ge", "1d", 0, 0, 0.5], ["Ge", "2g", 0, 0.5, 0.8738]], "relaxed_in": "r²SCAN", "starting_structure": "a calculated one from the Alexandria database"}, "values": {"sites": {"Ca": {"Vzz_1e21_V_per_m2": 1.42, "asymmetry": 0.29, "isotope": "43Ca", "quadrupole_coupling_size_MHz": 1.4, "highest_NQR_line_MHz": 0.297}, "Ni": {"Vzz_1e21_V_per_m2": -2.15, "asymmetry": 0.0, "isotope": "61Ni", "quadrupole_coupling_size_MHz": 8.41, "highest_NQR_line_MHz": 4.21}, "Ir1": {"Vzz_1e21_V_per_m2": 4.81, "asymmetry": 0.0, "Vzz_axis": "along c", "isotope": "191Ir", "quadrupole_coupling_size_MHz": 94.9, "highest_NQR_line_MHz": 47.5}, "Ir2": {"Vzz_1e21_V_per_m2": -11.5, "asymmetry": 0.08, "Vzz_axis": "along c (towards a neighbouring Ge)", "isotope": "191Ir", "quadrupole_coupling_size_MHz": 226, "highest_NQR_line_MHz": 113}, "Ge1": {"Vzz_1e21_V_per_m2": -6.25, "asymmetry": 0.0, "isotope": "73Ge", "quadrupole_coupling_size_MHz": 29.6, "highest_NQR_line_MHz": 4.94}, "Ge2": {"Vzz_1e21_V_per_m2": -5.89, "asymmetry": 0.0, "isotope": "73Ge", "quadrupole_coupling_size_MHz": 27.9, "highest_NQR_line_MHz": 4.66}, "Ge3": {"Vzz_1e21_V_per_m2": 5.36, "asymmetry": 0.63, "isotope": "73Ge", "quadrupole_coupling_size_MHz": 25.4, "highest_NQR_line_MHz": 4.1}}}, "ground_state": {"method": "r²SCAN", "program": "our DFT code", "energy_above_hull_meV_per_atom": 69, "magnetic_order": "ferromagnetic", "kind_of_order_is_decided_in_this_method": false}, "notes_on_the_results": {"notes": ["By Löwdin's projections in our DFT code, Ir1's d orbitals hold 8.14 electrons, and dxy + dx²−y² − (dxz + dyz)/2 − dz² is −0.20, with z along the axis of Vzz; Ir2's d orbitals hold 8.18 electrons, and dxy + dx²−y² − (dxz + dyz)/2 − dz² is +0.01, with z along the axis of Vzz. These counts move charge from anions to cations, so they compare only between sites with like neighbours, and to about 0.03 electron. A positive imbalance makes Vzz more positive, but uneven p orbitals, which aren't counted, often outweigh it.", "The gradient at Ir1 and Ir2 is less sure than the known error says.", "The gradient at Ni is less sure than the known error says. In our repeats of gradients over 0.3 × 10²¹ V/m² that passed our other checks, our DFT code's and VASP's sizes differed by over a quarter at 17 of 48 sites of Ni, against 4% of the sites of most other elements.", "At Ca, Ni, Ge1, Ge2 and Ge3, a coarser mesh of k-points may change the gradient by up to a quarter, or by 0.04 × 10²¹ V/m² where it is small.", "The remaining notes are on the crystal's structure and ground state.", "The magnetic order is undecided, since the lowest states are too close to rank with confidence. DFT often gives a metal weak moments that the real one lacks, so this one's may not be real."]}, "run_times": {"this_property": ["Our DFT code, r²SCAN single point with electric field gradients (10 atoms, 2,250 k-points, spin-polarised): 3.6 min on 16 vCPUs (Intel Xeon).", "Our DFT code, r²SCAN single point with electric field gradients on a coarser k-mesh as a check (10 atoms, 1,024 k-points, spin-polarised): 6.4 min on 4 vCPUs (Intel Xeon).", "Our DFT code, r²SCAN single point (10 atoms, 576 k-points, spin-polarised): 50 s on 16 vCPUs (AMD EPYC).", "Together these used 96 vCPU-minutes."]}}